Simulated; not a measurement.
{"formula": "AgS2", "space_group": "Cc", "property": "electric field gradients and quadrupole couplings", "method": {"name": "r²SCAN", "program": "dft", "known_error": "In our tests on 74 crystals, 83 quadrupole couplings of various elements lay typically 10% from the measured ones, and within 25% four times in five, though small ones can be far off."}, "notes": ["The gradients are for atoms at rest. Vzz is the tensor's principal value of largest size. A coupling is the size of eQVzz/h, for the isotope's tabulated quadrupole moment Q (Stone, IAEA, INDC(NDS)-0833, 2021). A site's number counts its element's sites in the structure's order.", "The remaining notes are on the crystal's structure and ground state.", "r²SCAN puts Cu's and Ag's filled d levels too high, so such a compound's gap is typically 0.6 to 1.1 eV too narrow, and can close."], "caution": "The crystal's structure or ground state is in some doubt; see the notes after the results.", "structure": {"cell": {"a": 6.387, "b": 11.119, "c": 7.864, "beta": 111.32}, "sites": [["Ag", "4a", 0, 0.0403, 0], ["Ag", "4a", 0.0348, 0.3029, 0.548], ["S", "4a", 0.0312, 0.3655, 0.0825], ["S", "4a", 0.3825, 0.3811, 0.1823], ["S", "4a", 0.4258, 0.0135, 0.1821], ["S", "4a", 0.4682, 0.2767, 0.7259]], "relaxed_in": "r²SCAN", "starting_structure": "a calculated one from the Open Quantum Materials Database"}, "values": {"sites": {"Ag1": {"Vzz_1e21_V_per_m2": -7.13, "asymmetry": 0.65}, "Ag2": {"Vzz_1e21_V_per_m2": -5.19, "asymmetry": 0.62}, "S1": {"Vzz_1e21_V_per_m2": -16.6, "asymmetry": 0.05, "Vzz_axis": "at 62° to its shortest bond (to S)", "isotope": "33S", "quadrupole_coupling_size_MHz": 27.8, "highest_NQR_line_MHz": 13.9}, "S2": {"Vzz_1e21_V_per_m2": 23.6, "asymmetry": 0.21, "Vzz_axis": "towards a neighbouring S", "isotope": "33S", "quadrupole_coupling_size_MHz": 39.7, "highest_NQR_line_MHz": 20.0}, "S3": {"Vzz_1e21_V_per_m2": 25.2, "asymmetry": 0.08, "Vzz_axis": "towards a neighbouring S", "isotope": "33S", "quadrupole_coupling_size_MHz": 42.3, "highest_NQR_line_MHz": 21.2}, "S4": {"Vzz_1e21_V_per_m2": 24.4, "asymmetry": 0.18, "Vzz_axis": "towards a neighbouring S", "isotope": "33S", "quadrupole_coupling_size_MHz": 40.9, "highest_NQR_line_MHz": 20.6}}}, "ground_state": {"method": "r²SCAN", "program": "dft", "energy_above_hull_meV_per_atom": 75, "magnetic_order": "none"}, "notes_on_the_results": {"notes": ["By Löwdin's projections, S2's p orbital along the axis of Vzz holds 1.07 electrons, and the two across it 1.76 each on average; S3's p orbital along the axis of Vzz holds 1.03 electrons, and the two across it 1.76 each on average; S4's p orbital along the axis of Vzz holds 1.05 electrons, and the two across it 1.77 each on average. These counts move charge from anions to cations, so they compare only between sites with like neighbours, and to about 0.03 electron. In our tests such counts followed large changes of a gradient, but not always those of about 10%.", "The remaining notes are on the crystal's structure and ground state.", "The crystal lies 75 meV per atom above another structure of this formula, one built by analogy in space group Pa-3."]}, "run_times": {"this_property": ["r²SCAN single point with electric field gradients (12 atoms, 180 k-points): 32 s on 4 vCPUs (AMD EPYC).", "r²SCAN single point (12 atoms, 180 k-points): 42 s on 4 vCPUs (AMD EPYC).", "Together these used 4.9 vCPU-minutes."]}}